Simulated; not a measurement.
{"formula": "Ba2PtSbN", "space_group": "P4/mmm", "property": "Mössbauer parameters", "of": {"nucleus": "121Sb"}, "method": {"name": "r²SCAN+rVV10", "program": "dft", "known_error": "In our tests its isomer shifts missed 16 measured ones by 0.5 mm/s on average, and its quadrupole couplings missed 83 measured ones of various elements, three of them Sb's, by 10% in the median."}, "notes": ["The parameters are for atoms at rest. Velocities are for the γ ray of 37.13 keV. The coupling is eQVzz, for the ground level's tabulated quadrupole moment Q of −543 mb (Stone, IAEA, INDC(NDS)-0833, 2021).", "The isomer shift is against InSb, from the density at the nucleus by a straight line that is fitted to the measured shifts of 16 sites. In our tests that line put InSb itself at +0.47 mm/s, and not at zero. How well it ranks similar crystals hasn't been tested.", "Spin–orbit coupling is left out, which can move the gradients at and beside Pt and Sb. In our tests it moved some heavy elements' by next to nothing, and Bi's in Bi₂Se₃ by over half."], "values": {"sites": {"Sb": {"isomer_shift_mm_per_s": 0.14, "quadrupole_coupling_mm_per_s": -15.79, "Vzz_1e21_V_per_m2": 36.0, "asymmetry": 0, "Vzz_axis": "along c (towards a neighbouring Sb)"}}}, "structure": {"cell": {"a": 6.025, "c": 3.77}, "sites": [["Ba", "2e", 0, 0.5, 0.5], ["Pt", "1a", 0, 0, 0], ["Sb", "1c", 0.5, 0.5, 0], ["N", "1b", 0, 0, 0.5]], "relaxed_in": "r²SCAN+rVV10", "starting_structure": "a calculated one from the Alexandria database"}, "ground_state": {"method": "r²SCAN+rVV10", "program": "dft", "energy_above_hull_meV_per_atom": 73, "magnetic_order": "none"}, "notes_on_the_results": {"notes": ["By Löwdin's projections, Sb's valence shell holds 1.55 s and 3.75 p electrons, of which the p orbital along the axis of Vzz holds 1.05 electrons, and the two across it 1.35 each on average. These counts move charge from anions to cations, so they compare only between sites with like neighbours, and to about 0.03 electron. In our tests such counts followed large changes of a gradient, but not always those of about 10%. In a few test crystals an s electron was worth about −19 mm/s of shift, and a p electron +1."]}, "run_times": {"this_property": ["r²SCAN+rVV10 single point with electric field gradients (5 atoms, 2,800 k-points): 17 s on 16 vCPUs (Intel Xeon).", "r²SCAN+rVV10 single point with electric field gradients (5 atoms, 1,408 k-points): 28 s on 4 vCPUs (Intel Xeon).", "r²SCAN+rVV10 single point (5 atoms, 576 k-points): 13 s on 4 vCPUs (Intel Xeon).", "Together these used 7.3 vCPU-minutes."]}}